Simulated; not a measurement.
{"formula": "Cs3K2UO6", "space_group": "C2/m", "property": "Bader charges", "method": {"name": "r²SCAN, with Bader's analysis of the density", "program": "our DFT code", "known_error": "In our tests on over 100 crystals, our DFT code's and VASP's mean charges of an element differed by 0.01 e in the median, and by about 0.3 e at most, in perchlorates, where our DFT code's match a calculation with all the electrons."}, "notes": ["A Bader charge is not an oxidation state: in a salt it's usually smaller, and in an alloy it also counts how the atoms share the space.", "Our own script averages the atoms' charges, and gives any maximum of the density on a bond between two like atoms of a non-metal or metalloid to those atoms.", "Electrons between the atoms, as in an electride, count as an atom's unless the density has a maximum there.", "The values leave out spin–orbit coupling.", "The remaining notes are on the crystal's structure and ground state.", "Without a U, r²SCAN can turn an insulating oxide or halide with moments into a metal.", "r²SCAN can give a metal moments that are too large, or that the real one lacks, and can choose the wrong order."], "caution": "The crystal's structure or ground state is in some doubt; see the notes after the results.", "structure": {"cell": {"a": 6.739, "b": 11.518, "c": 6.876, "beta": 107.43}, "sites": [["Cs", "2a", 0, 0, 0], ["Cs", "4g", 0, 0.326, 0], ["K", "4h", 0, 0.1655, 0.5], ["U", "2d", 0, 0.5, 0.5], ["O", "4i", 0.3051, 0, 0.6847], ["O", "8j", 0.1899, 0.375, 0.6779]], "relaxed_in": "r²SCAN", "starting_structure": "a calculated one from the Alexandria database"}, "values": {"mean_charges_e": {"Cs": 0.82, "K": 0.84, "U": 2.91, "O": -1.18}, "mean_basin_volumes_Å3": {"Cs": 33.1, "K": 19.9, "U": 14.2, "O": 16.9}}, "ground_state": {"method": "r²SCAN", "program": "our DFT code", "energy_above_hull_meV_per_atom": 59, "magnetic_order": "ferromagnetic", "kind_of_order_is_decided_in_this_method": false}, "notes_on_the_results": {"notes": ["The remaining notes are on the crystal's structure and ground state.", "The magnetic order is undecided, since a rougher run with opposed spins, which are slight within the atomic spheres, ended near or below parallel spins and wasn't followed up.", "The ground state's Fermi level lies about 0.3 eV below a gap of about 2.2 eV, with 1 hole between them for every 12 atoms.", "Spin–orbit coupling takes the ground state's density of states at the Fermi level from 0.30 to 0.47 per eV per atom."]}, "run_times": {"this_property": ["Our DFT code, r²SCAN single point with Bader charges (12 atoms, 360 k-points, spin-polarised): 23 s on 16 vCPUs (AMD EPYC)."]}}